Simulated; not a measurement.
{"property": "segregation of a dopant, solute or vacancy to a planar fault", "host": "Rh", "host_structure": "fcc", "fault": "intrinsic stacking fault on (1 1 1)", "guest": "Au on a site of Rh", "series": ["Guests on sites of Rh at the intrinsic stacking fault on (1 1 1) in fcc Rh"], "definition": "A segregation energy is that of the cell with the guest at a site, less that with it at the reference, 12.1 Å from the fault's middle. A negative one means that the fault binds the guest.", "method": "r²SCAN, with plane waves and PAW, in a fixed periodic cell of 132 sites, in which the faults lie 24 Å apart and the guest 9.3 Å from its images. The learned potential PET-MAD, which knows no charge, relaxed 15 starts, with the guest or its neighbours pushed off each site. r²SCAN relaxed every atom, from each ideal site, keeping each start's symmetry. The plane waves faded out smoothly about a cutoff of 450 eV, with Gaussian smearing of 0.2 eV, and energies are taken to zero width. It was relaxed on 4×4×1 k-points, and its energy is on 7×7×2. The DFT code's search for lower electronic states ran on each final structure, on the coarser mesh, and included magnetic ones. PBEsol and RPBE repeated the main sites as single points on r²SCAN's structures, at 360 and 360 eV. The structures were scaled by 0.995 for PBEsol and 1.014 for RPBE, which brings the pure host to that functional's own volume. There is no spin–orbit coupling, and no vibration or temperature. Neighbours are listed out to 3.28 Å, or to 1.22 times the nearest one's distance if that is more.", "known_errors": "No segregation energy has been checked directly. The changes that they imply in an intrinsic fault's energy missed their check against four measured alloys of Cu and Ag, with 5 to 10% of solute: all fell, as measured, but the median error was 75% (8 mJ/m²), and the three of Cu fell too far. Wider or longer cells, or denser k-meshes, moved the energies of ten substitutional solutes in nonmagnetic elemental metals by 0.005 eV (5%) on average, and at most by 0.02. Larger cells weren't tried in compounds. A search with three times the starts and no symmetry changed one of 13 cases drawn at random, none of them an interstitial, by over 0.01 eV. That was Ni in TiN, by 0.06, which can leave its site in several directions. A metal's expansion is an estimate, corrected by the finer mesh's stress and a guessed stiffness, and can differ by 0.05 Å from its relaxed structure's.", "segregation_energy_on_the_site_nearest_the_fault's_middle_eV": {"r2SCAN": -0.041, "PBEsol": -0.023, "RPBE": -0.03}, "agreement": "The methods agree on the sign. They span 0.018, or 57% of their mean size.", "sites": [{"height_ang": -1.11, "segregation_energy_eV": {"r2SCAN": -0.041, "PBEsol": -0.023, "RPBE": -0.03}, "r2SCAN": {"without_the_guest": {"stacking": "hexagonal", "neighbours_ang": "9 Rh at 2.687, 3 Rh at 2.702", "bader_charge_e": -0.01}, "neighbours_ang": "6 Rh at 2.728, 3 Rh at 2.734, 3 Rh at 2.748", "move_off_the_site_ang": 0.0, "bader_charge_e": -0.27, "segregation_on_the_coarser_mesh_eV": -0.064}}, {"height_ang": -3.3, "segregation_energy_eV": {"r2SCAN": 0.033, "PBEsol": 0.034, "RPBE": 0.029}, "r2SCAN": {"without_the_guest": {"stacking": "cubic", "neighbours_ang": "6 Rh at 2.684, 6 Rh at 2.688", "bader_charge_e": 0.01}, "neighbours_ang": "9 Rh at 2.727, 3 Rh at 2.739", "move_off_the_site_ang": 0.01, "bader_charge_e": -0.26, "segregation_on_the_coarser_mesh_eV": 0.0}}, {"height_ang": -5.49, "segregation_energy_eV": {"r2SCAN": 0.021}, "r2SCAN": {"without_the_guest": {"stacking": "cubic", "neighbours_ang": "3 Rh at 2.683, 9 Rh at 2.688", "bader_charge_e": 0.0}, "neighbours_ang": "6 Rh at 2.729, 6 Rh at 2.736", "move_off_the_site_ang": 0.0, "bader_charge_e": -0.27, "segregation_on_the_coarser_mesh_eV": 0.001}}, {"height_ang": -9.88, "segregation_energy_eV": {"r2SCAN": -0.004}, "r2SCAN": {"without_the_guest": {"stacking": "cubic", "neighbours_ang": "12 Rh at 2.688", "bader_charge_e": 0.0}, "neighbours_ang": "6 Rh at 2.728, 6 Rh at 2.735", "move_off_the_site_ang": 0.0, "bader_charge_e": -0.27, "segregation_on_the_coarser_mesh_eV": -0.01}}, {"height_ang": 12.07, "role": "the reference", "stands_at_eV": 0.0, "r2SCAN": {"without_the_guest": {"stacking": "cubic", "neighbours_ang": "12 Rh at 2.688", "bader_charge_e": 0.0}, "neighbours_ang": "6 Rh at 2.728, 6 Rh at 2.735", "move_off_the_site_ang": 0.0, "bader_charge_e": -0.27}}], "change_in_the_fault's_energy_for_each_percent_of_those_sites_mJ_per_m2": {"about": "It's an estimate for dilute guests spread at random, with no segregation. One part sums the energies on the 6 atomic planes of Rh nearest the fault, and is uncertain by about 0.8, from the reference alone. The other is from the fault's own stress, as each per cent changes the lattice by +0.088%, taken as alike along all axes.", "r2SCAN": -0.7, "its_parts": {"from_the_sites": 0.7, "from_the_lattice": -1.4}}, "relaxation_volume_at_the_reference_from_the_cell's_pressure_r2SCAN_ang3": 3.6, "clean_fault_r2SCAN": {"energy_mJ_per_m2": 248, "expansion_along_the_normal_ang": 0.0, "volume_for_each_site_ang3": 13.73}, "perfect_crystal_r2SCAN": {"space_group": "Fm-3m (225)", "unstrained_cell_to_which_the_indices_refer": {"a_ang": 3.801, "b_ang": 3.801, "c_ang": 3.801, "alpha": 90.0, "beta": 90.0, "gamma": 90.0}, "bulk_modulus_at_fixed_shape_and_sites_GPa": 281}, "structures_r2SCAN": {"about": "The atoms are those nearest the guest, in Å from it, with z along the fault's normal.", "cell_ang": [[8.063, -4.655, 0.0], [0.0, 9.311, 0.0], [0.0, 0.0, 24.144]], "at_a_height_of_-1.11_ang": ["Au 0.000 0.000 0.000", "Rh 1.362 2.364 0.002", "Rh 2.728 -0.003 0.002", "Rh -1.367 -2.361 0.002", "Rh 1.367 -2.361 0.002", "Rh -2.728 -0.003 0.002", "Rh -1.362 2.364 0.002", "Rh 1.366 0.789 -2.232", "Rh 0.000 -1.578 -2.232", "Rh -1.366 0.789 -2.232", "Rh 1.362 0.786 2.253", "Rh 0.000 -1.572 2.253", "Rh -1.362 0.786 2.253", "Rh -2.681 -1.548 -2.191", "Rh 2.681 -1.548 -2.191", "Rh 0.000 3.096 -2.191", "Rh -2.684 -1.550 2.216", "Rh 2.684 -1.550 2.216", "Rh 0.000 3.099 2.216", "Rh 0.000 0.000 4.407", "Rh 4.030 2.327 0.003", "Rh 0.000 -4.654 0.003", "Rh -4.030 2.327 0.003", "Rh -1.345 -0.777 -4.392", "Rh 0.000 1.553 -4.392", "Rh 1.345 -0.777 -4.392", "Rh 1.344 -3.883 -2.196", "Rh -2.691 3.105 -2.196", "Rh 1.344 -3.882 2.220", "Rh -2.690 3.105 2.220"], "at_the_reference": ["Au 0.000 0.000 0.000", "Rh 1.364 2.363 0.000", "Rh 2.728 0.000 0.000", "Rh -1.364 -2.363 0.000", "Rh 1.364 -2.363 0.000", "Rh -2.728 0.000 0.000", "Rh -1.364 2.363 0.000", "Rh 1.364 0.788 -2.236", "Rh -1.364 -0.788 2.236", "Rh 1.364 -0.788 2.236", "Rh 0.000 -1.575 -2.236", "Rh 0.000 1.575 2.236", "Rh -1.364 0.788 -2.236", "Rh 2.682 1.549 2.196", "Rh -2.682 -1.549 -2.196", "Rh 0.000 -3.097 2.196", "Rh 2.682 -1.549 -2.196", "Rh -2.682 1.549 2.196", "Rh 0.000 3.097 -2.196", "Rh 4.032 2.328 0.000", "Rh 0.000 4.655 0.000", "Rh 4.032 -2.328 0.000", "Rh 2.692 -3.105 2.201", "Rh 1.343 -3.884 -2.201", "Rh -1.343 3.884 2.201", "Rh -2.692 3.105 -2.201", "Rh 1.345 0.777 4.401", "Rh -1.345 -0.777 -4.401", "Rh 0.000 -1.554 4.401", "Rh 1.345 -0.777 -4.401"]}, "run_times": ["r²SCAN relaxation of the perfect crystal, in the DFT code (1 atoms): 13 s on 8 vCPUs (AMD EPYC).", "r²SCAN relaxation of a fault, with single points of it and of the perfect crystal, in the DFT code (11 atoms): 267 s on 16 vCPUs (AMD EPYC).", "a search of a guest's sites and forms on the learned potential PET-MAD (132 atoms): 65 s on 16 vCPUs (AMD EPYC).", "r²SCAN runs of the wide cell without a guest, in the DFT code, 2 runs (132 atoms): 108 to 260 s each on 16 vCPUs (AMD EPYC).", "r²SCAN relaxation and single point of a guest at one site, in the DFT code, 5 runs (132 atoms): 1,325 to 2,403 s each on 16 vCPUs (AMD EPYC).", "PBEsol search for the perfect crystal's volume, in the DFT code (1 atoms): 7 s on 8 vCPUs (AMD EPYC).", "PBEsol single points on r²SCAN's structures, in the DFT code, 3 runs (132 atoms): 298 to 734 s each on 16 vCPUs (AMD EPYC).", "RPBE search for the perfect crystal's volume, in the DFT code (1 atoms): 8 s on 8 vCPUs (AMD EPYC).", "RPBE single points on r²SCAN's structures, in the DFT code, 3 runs (132 atoms): 408 to 988 s each on 16 vCPUs (AMD EPYC)."]}